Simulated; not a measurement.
{"formula": "Y2Ni15Ru2", "space_group": "R-3m", "property": "Bader charges", "method": {"name": "r²SCAN, with Bader's analysis of the density", "program": "our DFT code", "known_error": "In our tests on over 100 crystals, our DFT code's and VASP's mean charges of an element differed by 0.01 e in the median, and by about 0.3 e at most, in perchlorates, where our DFT code's match a calculation with all the electrons."}, "notes": ["Sites are numbered by element in the order of the structure's list, and are given only where an element's atoms differ by 0.05 e or more.", "A Bader charge is not an oxidation state: in a salt it's usually smaller, and in an alloy it also counts how the atoms share the space.", "Our own script averages the atoms' charges, and gives any maximum of the density on a bond between two like atoms of a non-metal or metalloid to those atoms.", "Electrons between the atoms, as in an electride, count as an atom's unless the density has a maximum there.", "The remaining notes are on the crystal's structure and ground state.", "r²SCAN can give a metal moments that are too large, or that the real one lacks, and can choose the wrong order."], "caution": "The crystal's structure or ground state is in some doubt; see the notes after the results.", "values": {"mean_charges_e": {"Y": 1.76, "Ni": -0.21, "Ru": -0.16}, "charges_of_unlike_sites_e": {"Ni1": -0.17, "Ni2": -0.18, "Ni3": -0.27}, "mean_basin_volumes_Å3": {"Y": 13.9, "Ni": 12.1, "Ru": 15.0}}, "structure": {"cell": {"a": 8.276, "c": 12.114}, "sites": [["Y", "6c", 0, 0, 0.3438], ["Ni", "9d", 0.5, 0, 0.5], ["Ni", "18f", 0.298, 0, 0], ["Ni", "18h", 0.1663, 0.8337, 0.4899], ["Ru", "6c", 0, 0, 0.0985]], "relaxed_in": "r²SCAN", "starting_structure": "a calculated one from the Alexandria database"}, "ground_state": {"method": "r²SCAN", "program": "our DFT code", "energy_above_hull_meV_per_atom": 33, "magnetic_order": "ferromagnetic"}, "notes_on_the_results": {"notes": ["The remaining notes are on the crystal's structure and ground state.", "The ground state leaves out spin–orbit coupling, which is strong on Ru, and can change or remove the moments, and with them the order and any gap."]}, "run_times": {"this_property": ["Our DFT code, r²SCAN single point with Bader charges (19 atoms, 400 k-points, spin-polarised): 1.7 min on 16 vCPUs (Intel Xeon)."]}}